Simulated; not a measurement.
{"formula": "SrCl2", "space_group": "Fm-3m", "property": "relaxed structure and ground state", "method": {"name": "PBEsol", "program": "dft", "in_general": "The crystal is relaxed with density functional theory in a plane-wave PAW code, using PBEsol, a GGA functional, with spin. DFT starts from a learned potential's guess (PET-MAD or PET-OMat) where that lies near the starting structure, and from the starting structure too where the guess goes far. A few collinear magnetic orders are tried wherever a moment survives, and the relaxation keeps the starting symmetry unless such an order lowers it. All this is at 0 K, for perfectly ordered crystals, without zero-point energy, spin–orbit coupling, a Hubbard U or long-range dispersion forces."}, "structure": {"cell": {"a": 6.908}, "sites": [["Sr", "4a", 0, 0, 0], ["Cl", "8c", 0.25, 0.25, 0.25]], "relaxed_in": "PBEsol", "starting_structure": "a measured one from the Crystallography Open Database", "before_relaxation": {"space_group": "Fm-3m", "cell": {"a": 6.971}, "sites": [["Sr", "4a", 0, 0, 0], ["Cl", "8c", 0.25, 0.25, 0.25]]}}, "values": {"volume_Å3_per_atom": 27.47, "density_g_per_cm3": 3.19, "formation_energy_eV_per_atom": -2.577, "band_gap_eV": 5.25, "least_direct_gap_eV": 5.34, "magnetic_order": "none"}, "measured": ["Measured at an unlisted temperature: a = 6.971 Å (Brauer and Müller, Zeitschrift für anorganische und allgemeine Chemie 295, 218, 1958; COD 1541509). The relaxed volume is 2.7% smaller."], "notes_on_the_results": {"notes": ["Relaxed SrCl₂: space group Fm-3m, 3 atoms in the primitive cell, 27.47 Å³ per atom, 3.19 g/cm³", "Neighbours: Sr has 8 Cl at 2.99 Å [SrCl₈ cube]. Cl has 4 Sr at 2.99 Å.", "Formation energy: −2.577 eV per atom, from fcc Sr (space group Fm-3m) and Cl₂ molecules.", "Magnetism: no moments survive from a start with parallel spins.", "Band gap (PBEsol): 5.25 eV, indirect, from X to Γ. The least direct gap is 5.34 eV, at X."]}, "run_times": {"this_calculation": ["PBEsol single point, 2 runs (3 atoms): 1 s (5×5×5 k-mesh, spin-polarised) and 2 s (8×8×8 k-mesh) on 4 vCPUs (Intel Xeon).", "PBEsol relaxation (3 atoms, 5×5×5 k-mesh, 4 steps): 3 s on 4 vCPUs (Intel Xeon).", "PBEsol single point with band energies, 2 runs (3 atoms, 5×5×5 k-mesh): 3 s (bands at 47 k-points) and 3 s (bands at 18 k-points) on 4 vCPUs (Intel Xeon).", "Together these used 48 vCPU-seconds."]}}